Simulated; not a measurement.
{"material": "A free film of tetragonal (P4₂/nmc) HfO2 with (101) faces, 6 layers of cations thick, at its crystal's own lattice, bare, doped with 1 × (2 In for Hf and 1 O vacancy) in the cell", "series": ["A free film of tetragonal (P4₂/nmc) HfO2 with (101) faces, 6 layers of cations thick, at its crystal's own lattice, bare, doped with 1 × (a dopant's neutral group) in the cell. What changes is the dopant.", "A free film of HfO2, 6 layers of cations thick, with 4 in each, at its crystal's own lattice, doped with 1 × (2 In for Hf and 1 O vacancy) in the cell. What changes is the phase and its face.", "A free film of a compound in the phase tetragonal (P4₂/nmc) with (101) faces, 6 layers of cations thick, at its crystal's own lattice, bare, doped with 1 × (2 In for the host's cation and 1 O vacancy) in the cell. What changes is the compound."], "method": "Plane-wave PAW DFT in VASP 6.6.1, with static nuclei and a 600 eV cutoff, on a neutral periodic film of Hf22In2O47 with 14 Å of vacuum and a dipole correction. It was cut from the crystal's r²SCAN+rVV10 structure (indexed on a cell of 3.565, 3.565 and 5.157 Å at 90.0°, 90.0° and 90.0°), with a face of 7.131 × 7.212 Å at 60.4°. Energies are on a 1×2 k-mesh that is shifted off Γ. Levels are on a 2×2 one with Γ, which can miss a band's edge, and so are HSE06's energies, as differences from r²SCAN+rVV10's. One-shot HSE06 is HSE06's energy and levels on r²SCAN+rVV10's orbitals, without self-consistency. There is no vibrational energy, substrate or electrode. The cell has 24 cation sites, 4 in each layer, so the dopants aren't dilute. At each depth the learned potential PET-MAD, with an electrostatic term of ours, searched their sites and surroundings, from the undoped film's r²SCAN+rVV10 structure. The dopants stay in the named layers of cations, or for an anion beside them, and anything that only balances their charge may lie about a layer further. The middle is only 2 layers under a face's, so it isn't the bulk. It is both central layers, which dopants may share, so the sign of the vacuum's step there can depend on which the search took. r²SCAN+rVV10 relaxed the lowest few, with every atom free and steps from PET-MAD, and the other functionals' values are single points on the lowest that keeps the phase, or failing that the lowest. For the solution energy the undoped film takes up 2 cations of bixbyite In2O3 and gives off 2 cations of monoclinic HfO2. By our own mark, a doped film keeps its phase if the bonds of the half of its cations that lie furthest from the dopants are, as vectors, within 0.16 Å of the undoped film's on average.", "known_errors": ["r²SCAN+rVV10's segregation energies, against 4 estimated from annealed surfaces (Y in ZrO2 and Al2O3, Ca in MgO and Mg in Al2O3): 143% off on average (our mark is 50%), and 3 are too large in size; 4 of 4 have the right sign. This missed our marks. Their trends across dopants, and the solution energies, are unchecked.", "The crystals' ionisation energies in HSE06, one-shot or self-consistent, against 9 from photoemission on oxides and GaN: 7% off on average (our mark is 10%), and 3 are too large in size; the changes between them are 71% off (mark 50%), and 24 of 27 go the right way. This missed our marks.", "A search with twice the effort, from another seed, found a lower form, by over 0.05 eV a cell, in 3 of 35 of the dopants' depths that keep their phase. The largest gain was 1.05 eV a cell, or 70% of their mean solution energy.", "In PBEsol, Quantum ESPRESSO's energies for each area differ from VASP's by 1.1% on average, in 82 of our bare films.", "On average over the 348 of our bare HfO2 films that had both, one-shot HSE06 differs from self-consistent HSE06 by 0.3% in the energy for each area, +0.05 eV (+0.6%) in the ionisation energy and +0.13 eV (+2.5%) in the gap.", "Another code, our DFT code, with its own PAW files, puts the polar, antipolar and tetragonal crystals' r²SCAN+rVV10 energies over the monoclinic's within 2.1 meV per cation of VASP's, and within 3.5%.", "A dopant's own empty level may be further off. One-shot gaps are wider than self-consistent ones by 10% in TiO2, 32% in CeO2, and within 5% of them in our other compounds that had both.", "A doped film often has several nearly tied forms, and which is lowest can change the vacuum's step by 1 eV, or as much as its whole size."], "doubts": ["Some of these results are doubtful; see the notes after them."], "thickness_at_the_crystal's_density_nm": 1.76, "segregation_energy_eV_per_In": {"about": "The film's energy with the dopants there, over that with them in its middle.", "in the top layer": {"r²SCAN+rVV10": -1.097, "r²SCAN": -1.117, "PBEsol": -1.03, "LDA": -0.978, "one-shot HSE06": -1.137, "methods_agree_on_the_sign": "yes"}, "in the second layer": {"r²SCAN+rVV10": -0.401, "r²SCAN": -0.394, "PBEsol": -0.393, "LDA": -0.409, "one-shot HSE06": -0.398, "methods_agree_on_the_sign": "yes"}}, "about_the_edges": "Against the vacuum beside each face. The film's own edges are its last filled and first empty levels, wherever in the film they lie.", "the_undoped_film's_own_edges_eV": {"r²SCAN+rVV10": {"top": {"ionisation_energy": 7.16, "electron_affinity": 2.4}, "bottom": {"ionisation_energy": 7.15, "electron_affinity": 2.4}, "gap": 4.76}, "one-shot HSE06": {"top": {"ionisation_energy": 7.91, "electron_affinity": 1.93}, "bottom": {"ionisation_energy": 7.9, "electron_affinity": 1.93}, "gap": 5.97}}, "about_the_sites": "Coordinations are Hoppe's effective ones, with their weighted bond lengths, and charges are Bader's. A vacancy's place is the undoped film's O site that is left over when the others are paired with the doped film's anions. Those often move so that two or more sites share the vacancy, and another of them, a few Å away, could then as well have been given.", "with_the_dopants": {"in the top layer": {"search": "PET-MAD relaxed 805 starts, of which 467 left the phase, and r²SCAN+rVV10 relaxed 5. Of PET-MAD's starts, 9 came from the forms that like dopants or hosts take. The others ended +0.00 (out of the phase), +0.00 (out of the phase), +0.00 (out of the phase) and +0.44 (out of the phase) eV from this one.", "r²SCAN+rVV10_change_in_the_bonds_far_from_them_A": 0.49, "that_change_in_each_layer_from_the_top_A": [0.51, 0.51, 0.5, 0.49, 0.5, 0.48], "solution_energy_eV_per_In": {"r²SCAN+rVV10": -0.554, "r²SCAN": -0.632, "PBEsol": -0.485, "LDA": -0.346, "one-shot HSE06": -0.672, "methods_agree_on_the_sign": "yes"}, "change_from_the_undoped_film_in_the_top's_vacuum_over_the_bottom's_eV": {"r²SCAN+rVV10": 2.04, "r²SCAN": 2.05, "PBEsol": 1.85, "LDA": 1.84}, "the_film's_own_edges_eV": {"r²SCAN+rVV10": {"top": {"ionisation_energy": 7.02, "electron_affinity": 4.22}, "bottom": {"ionisation_energy": 4.97, "electron_affinity": 2.17}, "gap": 2.8}, "one-shot HSE06": {"top": {"ionisation_energy": 7.76, "electron_affinity": 3.79}, "bottom": {"ionisation_energy": 5.71, "electron_affinity": 1.74}, "gap": 3.97}}, "r²SCAN+rVV10_sites": [{"what": "In", "depth_under_the_top_layer_A": -0.19, "coordination": 5.1, "bond_A": 2.2, "bader_charge_e": 1.93}, {"what": "In", "depth_under_the_top_layer_A": 0.14, "distances_to_those_before_A": [3.62], "coordination": 6.1, "bond_A": 2.273, "bader_charge_e": 1.96}, {"what": "O vacancy", "depth_under_the_top_layer_A": 0.78, "distances_to_those_before_A": [2.4, 4.05]}]}, "in the second layer": {"search": "PET-MAD relaxed 919 starts, of which 377 left the phase, and r²SCAN+rVV10 relaxed 4. Of PET-MAD's starts, 10 came from the forms that like dopants or hosts take. The others ended -0.82 (out of the phase), -0.75 (out of the phase) and +0.26 eV from this one.", "r²SCAN+rVV10_change_in_the_bonds_far_from_them_A": 0.02, "that_change_in_each_layer_from_the_top_A": [0.51, 0.31, 0.11, 0.03, 0.01, 0.02], "solution_energy_eV_per_In": {"r²SCAN+rVV10": 0.142, "r²SCAN": 0.091, "PBEsol": 0.152, "LDA": 0.224, "one-shot HSE06": 0.067, "methods_agree_on_the_sign": "yes"}, "change_from_the_undoped_film_in_the_top's_vacuum_over_the_bottom's_eV": {"r²SCAN+rVV10": -0.92, "r²SCAN": -0.92, "PBEsol": -0.85, "LDA": -0.83}, "the_film's_own_edges_eV": {"r²SCAN+rVV10": {"top": {"ionisation_energy": 6.24, "electron_affinity": 2.45}, "bottom": {"ionisation_energy": 7.16, "electron_affinity": 3.37}, "gap": 3.78}, "one-shot HSE06": {"top": {"ionisation_energy": 6.98, "electron_affinity": 2.15}, "bottom": {"ionisation_energy": 7.9, "electron_affinity": 3.07}, "gap": 4.84}}, "r²SCAN+rVV10_sites": [{"what": "In", "depth_under_the_top_layer_A": 2.87, "coordination": 6.5, "bond_A": 2.227, "bader_charge_e": 2.01}, {"what": "In", "depth_under_the_top_layer_A": 2.86, "distances_to_those_before_A": [3.51], "coordination": 6.4, "bond_A": 2.224, "bader_charge_e": 2.01}, {"what": "O vacancy", "depth_under_the_top_layer_A": 0.71, "distances_to_those_before_A": [4.06, 4.07]}]}, "in the middle": {"search": "PET-MAD relaxed 601 starts, of which 578 left the phase, and r²SCAN+rVV10 relaxed 5. Of PET-MAD's starts, 11 came from the forms that like dopants or hosts take. None kept it in PET-MAD's first search, so one of DFT's starts had the dopants simply put in the undoped film. The others ended -0.94 (out of the phase), -0.94 (out of the phase), -0.15 (out of the phase) and +0.82 eV from this one.", "r²SCAN+rVV10_change_in_the_bonds_far_from_them_A": 0.13, "that_change_in_each_layer_from_the_top_A": [0.02, 0.03, 0.12, 0.37, 0.52, 0.36], "solution_energy_eV_per_In": {"r²SCAN+rVV10": 0.544, "r²SCAN": 0.485, "PBEsol": 0.545, "LDA": 0.633, "one-shot HSE06": 0.465, "methods_agree_on_the_sign": "yes"}, "change_from_the_undoped_film_in_the_top's_vacuum_over_the_bottom's_eV": {"r²SCAN+rVV10": 0.26, "r²SCAN": 0.26, "PBEsol": 0.23, "LDA": 0.23}, "the_film's_own_edges_eV": {"r²SCAN+rVV10": {"top": {"ionisation_energy": 7.16, "electron_affinity": 3.09}, "bottom": {"ionisation_energy": 6.89, "electron_affinity": 2.82}, "gap": 4.07}, "one-shot HSE06": {"top": {"ionisation_energy": 7.91, "electron_affinity": 2.75}, "bottom": {"ionisation_energy": 7.64, "electron_affinity": 2.49}, "gap": 5.16}}, "r²SCAN+rVV10_sites": [{"what": "In", "depth_under_the_top_layer_A": 8.81, "coordination": 6.2, "bond_A": 2.217, "bader_charge_e": 2.01}, {"what": "In", "depth_under_the_top_layer_A": 8.86, "distances_to_those_before_A": [3.6], "coordination": 6.2, "bond_A": 2.214, "bader_charge_e": 2.01}, {"what": "O vacancy", "depth_under_the_top_layer_A": 11.08, "distances_to_those_before_A": [4.1, 4.16]}]}}, "r²SCAN+rVV10_structure_with_the_dopants_in_the_top_layer": {"cell_A": [[7.131, 0.0, 0.0], [3.565, 6.269, 0.0], [0.0, 0.0, 30.7]], "fractional_positions": {"O": "0.0815 0.2829 0.7715; 0.6296 0.7532 0.7678; 0.6321 0.2305 0.7640; 0.0242 0.8074 0.7628; 0.2812 0.9502 0.7218; 0.2658 0.4484 0.7156; 0.7801 0.4101 0.7122; 0.8438 0.6986 0.6823; 0.9717 0.0179 0.6759; 0.4844 0.0892 0.6695; 0.4222 0.6379 0.6654; 0.0937 0.3058 0.6462; 0.6420 0.2840 0.6256; 0.6058 0.7777 0.6147; 0.0855 0.6905 0.6136; 0.1756 0.0034 0.5880; 0.3447 0.3106 0.5774; 0.8285 0.4144 0.5732; 0.7642 0.9615 0.5698; 0.4404 0.6214 0.5491; 0.9888 0.5971 0.5286; 0.9528 0.0901 0.5190; 0.4282 0.0029 0.5166; 0.5256 0.3168 0.4905; 0.6907 0.6234 0.4802; 0.1755 0.7275 0.4766; 0.1111 0.2752 0.4747; 0.7853 0.9339 0.4534; 0.3337 0.9122 0.4322; 0.2957 0.4049 0.4221; 0.7760 0.3157 0.4197; 0.8709 0.6311 0.3938; 0.0361 0.9364 0.3844; 0.5210 0.0434 0.3802; 0.4571 0.5879 0.3779; 0.1318 0.2474 0.3567; 0.6801 0.2264 0.3353; 0.6362 0.7227 0.3255; 0.1202 0.6324 0.3229; 0.2179 0.9357 0.2986; 0.3795 0.2584 0.2870; 0.8599 0.3666 0.2860; 0.7970 0.9054 0.2829; 0.4752 0.5488 0.2490; 0.0027 0.5528 0.2356; 0.9762 0.0451 0.2316; 0.4509 0.9490 0.2285", "In": "0.4320 0.1074 0.7503; 0.4496 0.5988 0.7395", "Hf": "0.9368 0.5904 0.7445; 0.9498 0.1069 0.7425; 0.2822 0.9664 0.6532; 0.3129 0.4201 0.6483; 0.7661 0.4839 0.6477; 0.7856 0.9384 0.6400; 0.6324 0.2853 0.5550; 0.1158 0.7898 0.5530; 0.6600 0.7381 0.5486; 0.1368 0.2475 0.5464; 0.9820 0.5964 0.4586; 0.4594 0.1055 0.4561; 0.0047 0.0528 0.4532; 0.4820 0.5618 0.4491; 0.3260 0.9109 0.3624; 0.8059 0.4221 0.3592; 0.3483 0.3670 0.3558; 0.8280 0.8765 0.3532; 0.6815 0.2269 0.2679; 0.1347 0.7335 0.2613; 0.6849 0.6942 0.2597; 0.1796 0.1738 0.2571"}}, "notes_on_the_results": {"doubts": ["No film that was relaxed with the dopants in the top layer keeps its phase: the bonds far from them change by 0.49 Å. So the values there, and the segregation energies that count from them, include that rearrangement of the film, and depend on the search.", "The film with the dopants in the second layer is only metastable. Another, in which the bonds far from them change by 0.49 Å, lies 0.82 eV a cell lower in r²SCAN+rVV10. No barrier towards the lower film was calculated, so this one may only rest on a shoulder on the way there.", "PET-MAD hasn't shown that the film with the dopants in the second layer returns to its phase with the host's own atoms put back, so its values may include a lasting rearrangement of the host.", "The film with the dopants in the middle is only metastable. Another, in which the bonds far from them change by 0.53 Å, lies 0.94 eV a cell lower in r²SCAN+rVV10. No barrier towards the lower film was calculated, so this one may only rest on a shoulder on the way there.", "With the dopants in the middle, the bonds of a face's layer change by 0.36 Å, though the film passes our mark, so the values that count from it include that rearrangement.", "The undoped film may have such a lower form too, whether or not its own record has found one, so this doesn't show that the dopants cause it."]}, "run_times": ["a crystal's r²SCAN+rVV10 relaxation in VASP, with steps from PET-MAD (12 atoms): 264 s on 8 vCPUs (AMD EPYC).", "a search of the faces with the learned potential PET-MAD, 2 runs (72 atoms): 217 to 561 s each on 16 vCPUs (AMD EPYC).", "a film's r²SCAN+rVV10 relaxation in VASP, with steps from PET-MAD, 43 runs (71 to 72 atoms): 730 to 6,320 s each on 16 vCPUs (AMD EPYC, Intel Xeon).", "a search of the dopants' sites with the learned potential PET-MAD, 12 runs (71 atoms): 310 to 1,849 s each on 32 vCPUs (AMD EPYC, Intel Xeon).", "a search of the dopants' sites with the learned potential PET-MAD, 6 runs (71 atoms): 31 to 239 s each on 8 vCPUs (AMD EPYC, Intel Xeon).", "a film's single points in VASP, in r²SCAN+rVV10, r²SCAN, PBEsol and the LDA, with Bader's charges by critic2, 4 runs (71 to 72 atoms): 1,618 to 3,180 s each on 16 vCPUs (AMD EPYC, Intel Xeon).", "a film's one-shot HSE06 single point in VASP, after one in r²SCAN+rVV10, 4 runs (71 to 72 atoms): 1,028 to 1,936 s each on 32 vCPUs (AMD EPYC).", "a crystal's single points in VASP, in r²SCAN+rVV10, r²SCAN, PBEsol and the LDA, with Bader's charges by critic2 (12 atoms): 244 s on 8 vCPUs (AMD EPYC).", "a crystal's one-shot HSE06 single point in VASP, after one in r²SCAN+rVV10, 2 runs (12 atoms): 135 to 234 s each on 8 vCPUs (AMD EPYC).", "a crystal's r²SCAN+rVV10 relaxation in VASP, with steps from PET-MAD (40 atoms): 2,114 s on 32 vCPUs (Intel Xeon).", "a crystal's single points in VASP, in r²SCAN+rVV10, r²SCAN, PBEsol and the LDA, with Bader's charges by critic2 (40 atoms): 1,266 s on 32 vCPUs (AMD EPYC).", "a crystal's one-shot HSE06 single point in VASP, after one in r²SCAN+rVV10 (40 atoms): 1,296 s on 16 vCPUs (AMD EPYC).", "a crystal's r²SCAN+rVV10 relaxation in VASP, with steps from PET-MAD (12 atoms): 473 s on 16 vCPUs (AMD EPYC).", "a crystal's single points in VASP, in r²SCAN+rVV10, r²SCAN, PBEsol and the LDA, with Bader's charges by critic2 (12 atoms): 176 s on 16 vCPUs (AMD EPYC)."]}